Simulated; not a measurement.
{"title": "A matched pair for the selective deposition of TiO₂: TiCl₄, with SiMe₃(NMe₂) as the inhibitor, on TiN(100) and on TiO₂", "precursor": "TiCl₄ [titanium tetrachloride]", "inhibitor": "SiMe₃(NMe₂) [(dimethylamino)trimethylsilane]", "co-reactant": "H₂O [water]", "series": ["Selective deposition: TiCl₄ [titanium tetrachloride], after each inhibitor, on two surfaces. The first is bare TiN(100), and the second is amorphous TiO₂ with 4.1 OH per nm²"], "method": "Plane-wave PAW DFT, on periodic slabs. Learned potentials quenched any glass and proposed the poses and paths, and r²SCAN+rVV10 refined the lowest, so it gives the structures, bond lengths and charges. The other functionals' energies are single points on those structures, with hybrids only where the slab has a gap. A lower pose or path may exist, and only a few sorts of first reaction were searched. On a layer those were up to three sorts at what is left of the surface, and one attack on the inhibitor.", "known_errors": "Such calculations failed our test of whether they predict a measured selectivity. A kinetic rule, which we fixed beforehand, turned their energies into a call of growth on one surface, on the other, or with no selectivity. It was right for 22 of 50 published cases (44%), where always saying “no selectivity” is right for 25. Of the 25 selective cases it got 6 and had 3 backwards, and it called 9 of the other 25 selective. Where all the functionals agreed it was right for 19 of 38. On 24 further cases it got 11, as does that same guess. This tests the slabs, the energies and that rule together, and says nothing of any one energy's accuracy. The simpler comparisons of rates that are given here weren't tested themselves, and neither they nor the methods' agreement should be read as a forecast of whether or where a film grows. Each surface is one small, ideal patch, which is taken to stay as it is. A rate is that of the most reactive site that was found, however scarce, so a face with few such sites can seem as reactive as one with many. Steps, grain boundaries, dirt, later reactions, the precursor's decomposition in the gas and the growth of nuclei are left out, so a ratio of first steps' rates isn't a film's selectivity. This method's transition states missed our check against measurements: r²SCAN+rVV10 put 18 of 19, mostly of small molecules on silicon and metals, lower against the gas than experiments do, and was off by 0.38 eV on average (76% of their mean size, or 3.7 decades in a rate at 250 °C), and rev-vdW-DF2 by 0.30 eV (59%). A second check judged r²SCAN+rVV10's mean errors by pass marks that we fixed beforehand. Its measurements are mostly of small molecules, and its desorptions mostly of weakly bound ones, near 200 K. The 55 free-energy barriers to desorption from metals were 22% off, mostly too high, which passes, but is no better than guessing one value for all (rev-vdW-DF2 was 30% off, mostly too low, and misses). Without Au and Ag r²SCAN+rVV10's error is 32%, which would miss. The 31 on bare oxides and graphite were 18% off, which passes (rev-vdW-DF2 was 29% off, and misses). The 20 prefactors of desorption were 1.5 decades off, mostly too high, which only just passes, but is no better than guessing one value for all. The 16 free-energy barriers to a first reaction on metals were 26% off, mostly too low, which misses (rev-vdW-DF2 was 26% off, mostly too low, and misses). The 14 free-energy barriers to a layer's decomposition on metals were 51% off, mostly too high, which misses, and is no better than guessing one value for all (rev-vdW-DF2 was 50% off, and misses). The worst was four times too high, in a perfect layer that left its fragments no free site, and 3 more layers gave no value. The 10 chances that a precursor reacts at a collision were 4.2 decades off, too high in 8, which misses, and is no better than guessing one value for all (rev-vdW-DF2 was 4.0 decades off, too high in 8, and misses). About half of those references are our estimates from the dose that saturates a face, whereas the calculation is for its best site. The 12 chances that H₂ or CH₄ reacts at a collision with a metal were 1.6 decades off, too high in 12, which passes (rev-vdW-DF2 was 1.0 decades off, too high in 10, and passes). The 43 full layers' densities were 27% off, which misses. On metals the outcome was right for 42 of 43 molecules that react on heating, and 18 of 27 that leave whole, which misses. Another 5 of its slowest cases hadn't ended. No rate was checked for a precursor of Mo, Ru or Hf, on a native oxide, or for any precursor on a layer. ", "definitions": "Energies are electronic ones, in eV, with no zero-point term. A binding energy, a top and a reaction energy count from the surface and the molecule apart, and are negative where they lie lower. A reaction's top is its highest saddle, or what stands in for one, and its products may lie higher still. Its barrier is that top above the whole molecule's bound state, as it's given. No barrier was searched between that state and the gas or a path's start, so the desorption barrier is taken as the binding's size. A reaction's values are those of the site where its path was followed, and its product may lie lower at another. A table of the fastest reaction's rates takes each method's own fastest at each temperature. But on a layer each reaction's way in from the gas was followed too, and gives the top where it's the harder step. A layer's loss counts from the intact layer, with any co-reactant apart. It's that of one of the better-held molecules, so a weaker one may go sooner, and the last ones later. A method that has no value for it is given r²SCAN+rVV10's in the fates. Those and the uptakes are a freshly dosed layer's, before any co-reactant. A star marks what is bound to the surface, and ·H a molecule or ligand that has taken up a hydrogen.", "rates": {"about": "Rates are by transition-state theory, from each named method's energies on r²SCAN+rVV10's structures, with a value for each temperature. The spread is the range of the methods' logarithms. rev-vdW-DF2 and optB88-vdW are close kin, so their agreement shows little. Gases are ideal, with their translation, rigid rotation, symmetry number and spin. Calculated vibrations are r²SCAN+rVV10's harmonic ones, of the whole molecule and of the surface's light atoms that it engages. A small imaginary one counts as real, and any under 50 cm⁻¹ is raised to that. Vibrations from the clean face are r²SCAN+rVV10's harmonic ones for the same sort of state without the inhibitor, so they leave out any entropy that crowding takes. Estimated vibrations come from a rule of ours, which turns a gas's rigid motions into soft vibrations and is fitted to calculated ones, so their prefactors are only typical ones. On 919 calculated states, most of them outside that fit, it misses the free energy's thermal part by 12% on average (about 13-fold in a rate at 280 °C), and by far more with bulky ligands, so it's shifted to match a like calculated state where there is one. Every site is taken to cover 0.2 nm², to match the calculated one, to ignore its neighbours and to trap each molecule that strikes it while it's empty. Desorption follows from that by detailed balance. “At once” marks a constant over kT/h, about 10¹³ s⁻¹, where this theory fails and no spread is given. A reaction's rate is how fast an unreacted site is converted for good, if that were its only reaction. A product can fall back until its by-product leaves, or until a further step uses it up, which is assumed to take a second. Only the time that a site spends unreacted is counted, so a rate can exceed that step's. A reaction with no barrier, whose product lies below the bound molecule, is taken straight from the gas, with no wait as that molecule, so its rate is an upper limit. A layer's group that leaves as a molecule counts as lost only once it's in the gas. An H atom that splits off an arriving molecule on a metal is assumed not to return. The rate includes the wait for a molecule, so it can't exceed the collisions, and methods that all reach that limit may still differ on the barrier. Tunnelling, other conformers and a weakly bound molecule's free gliding are left out, so the spread isn't the whole error. These are single steps on an ideal face, and not rates of growth.", "celsius": [150, 250, 350], "pressures_Pa": {"precursor": 10, "inhibitor": 100, "co-reactant": 100}}, "surfaces": {"TiN(100)": {"is": "bare TiN(100)", "work_function_eV": {"r²SCAN+rVV10": 2.79}}, "TiO₂": {"is": "amorphous TiO₂ with 4.1 OH per nm²", "note": "This is one patch of 1.5 nm² of one glass, whose sites differ from each other and from other patches'. It has a hollow about 5 Å deep. In r²SCAN+rVV10 its three water molecules gain 1.35, 1.05 and 0.44 eV in turn, so the last is too weakly bound to stay even in moist air, and the second would probably desorb in a hot, dry reactor.", "slab's_band_edges_from_the_vacuum_eV": {"r²SCAN+rVV10": {"highest_filled": -7.82, "lowest_empty": -4.6}, "HSE06-D3(BJ)": {"highest_filled": -8.55, "lowest_empty": -4.15}}}}, "precursor_on_the_clean_surfaces": {"TiN(100)": {"cell": "1.16 nm², 104 atoms before the gas, 3×3 k-points and 510 eV", "whole_molecule": {"held_by": "1 bond between its Ti and the face's N and 4 bonds between its Cl and the face's Ti", "shortest_distances_Å": {"its Ti to the face's N": 1.95, "its Cl to the face's Ti": 2.5}, "its_most_stretched_bond": "Ti–Cl, by 10%", "bader_charge_of_the_bound_molecule_e": -0.97, "binding_energy_eV": {"r²SCAN+rVV10": -4.39, "rev-vdW-DF2": -3.84, "optB88-vdW": -4.01, "spread": "0.55 eV (13%)"}, "vibrations": "calculated", "desorption": {"log10_prefactor_per_second_at_250_C": 18.5, "log10_rate_constant_per_second": {"r²SCAN+rVV10": [-32.5, -22.7, -16.1], "rev-vdW-DF2": [-25.9, -17.4, -11.7], "optB88-vdW": [-27.9, -19.0, -13.0], "spread": [6.6, 5.3, 4.4]}}}, "fastest_reaction_by_r²SCAN+rVV10_at_250_C": {"equation": "TiCl₄ → TiCl₃* + Cl*", "doubts": ["Some of these results are doubtful; see the notes after them."], "sort": "scission of its Ti–Cl bond", "lengths_at_its_top_Å": {"Ti–Cl, parting": 3.87}, "bader_charge_of_the_gas's_atoms_at_its_end_e": -1.14, "barrier_eV": {"r²SCAN+rVV10": 1.26, "rev-vdW-DF2": 1.23, "optB88-vdW": 1.2, "spread": "0.06 eV (5%)"}, "top_eV": {"r²SCAN+rVV10": -3.12, "rev-vdW-DF2": -2.61, "optB88-vdW": -2.8, "spread": "0.51 eV (16%)"}, "reaction_energy_eV": {"r²SCAN+rVV10": -3.37, "rev-vdW-DF2": -2.76, "optB88-vdW": -2.97, "spread": "0.61 eV (18%)"}, "vibrations": "calculated", "log10_prefactor_per_second_at_250_C": 13.4, "notes_on_the_results": {"doubts": ["By r²SCAN+rVV10 at 250 °C its product mostly falls back, so its rate rests on the assumed further step, and would be higher if that is quicker."]}}, "log10_rate_of_the_fastest_reaction_per_site_per_second": {"r²SCAN+rVV10": [-10.8, -8.5, -6.9], "rev-vdW-DF2": [-11.6, -9.2, -7.5], "optB88-vdW": [-11.1, -8.7, -7.1], "spread": [0.8, 0.7, 0.6]}}, "TiO₂": {"cell": "1.46 nm², 117 atoms before the gas, 1×1 k-points and 540 eV", "doubts": ["Some of these results are doubtful; see the notes after them."], "whole_molecule": {"held_by": "2 bonds between its Ti and the face's O and 1 bond between its Cl and the face's Ti", "shortest_distances_Å": {"its Ti to the face's O": 2.02, "its Cl to the face's Ti": 2.48}, "its_most_stretched_bond": "Ti–Cl, by 22%", "bader_charge_of_the_bound_molecule_e": -0.09, "binding_energy_eV": {"r²SCAN+rVV10": -1.56, "rev-vdW-DF2": -1.23, "optB88-vdW": -1.43, "HSE06-D3(BJ)": -1.8, "ωB97M-V": -1.59, "spread": "0.57 eV (37%)"}, "vibrations": "calculated", "desorption": {"log10_prefactor_per_second_at_250_C": 17.6, "log10_rate_constant_per_second": {"r²SCAN+rVV10": [0.4, 3.7, 6.0], "rev-vdW-DF2": [4.4, 7.0, 8.7], "optB88-vdW": [2.0, 5.0, 7.0], "HSE06-D3(BJ)": [-2.4, 1.4, 4.0], "ωB97M-V": [0.1, 3.5, 5.7], "spread": [6.8, 5.6, 4.7]}}}, "fastest_reaction_by_r²SCAN+rVV10_at_250_C": {"equation": "O–H* + TiCl₄ → O–TiCl₃* + HCl", "doubts": ["Some of these results are doubtful; see the notes after them."], "sort": "exchange of its Cl with the face's O–H", "lengths_at_its_top_Å": {"O–H, parting": 1.33, "H–Cl, forming": 1.46, "Ti–O, forming": 1.98}, "barrier_eV": {"r²SCAN+rVV10": 0.48, "rev-vdW-DF2": 0.42, "optB88-vdW": 0.43, "HSE06-D3(BJ)": 0.5, "ωB97M-V": 0.6, "spread": "0.18 eV (38%)"}, "top_eV": {"r²SCAN+rVV10": -1.08, "rev-vdW-DF2": -0.8, "optB88-vdW": -1.0, "HSE06-D3(BJ)": -1.3, "ωB97M-V": -0.98, "spread": "0.50 eV (46%)"}, "reaction_energy_with_the_by_product_in_the_gas_eV": {"r²SCAN+rVV10": -0.79, "rev-vdW-DF2": -0.64, "optB88-vdW": -0.76, "HSE06-D3(BJ)": -1.06, "ωB97M-V": -0.86, "spread": "0.42 eV (53%)"}, "desorption_barrier_of_the_by_product_eV": {"r²SCAN+rVV10": 0.48, "rev-vdW-DF2": 0.38, "optB88-vdW": 0.49, "HSE06-D3(BJ)": 0.46, "ωB97M-V": 0.47, "spread": "0.11 eV (23%)"}, "vibrations": "calculated", "log10_prefactor_per_second_at_250_C": 13.1, "notes_on_the_results": {"doubts": ["One of its bonds parts where no saddle was located, so its saddle is that of another stage."]}}, "log10_rate_of_the_fastest_reaction_per_site_per_second": {"r²SCAN+rVV10": [4.3, 4.2, 4.2], "rev-vdW-DF2": [4.3, 4.2, 4.2], "optB88-vdW": [4.3, 4.2, 4.2], "HSE06-D3(BJ)": [4.3, 4.2, 4.2], "ωB97M-V": [4.3, 4.2, 4.2], "spread": [0.0, 0.0, 0.0]}, "other_reactions": [{"equation": "TiCl₄ → TiCl₃* + Cl*", "r²SCAN+rVV10": {"top_eV": -1.08, "reaction_energy_eV": -1.22}, "notes_on_the_results": {"doubts": ["At 250 °C its product mostly falls back."]}}], "notes_on_the_results": {"doubts": ["The bound molecule has a bond far longer than in the gas (Ti–Cl, by 22%), so it's only loosely called whole."]}}}, "inhibitor_on_the_clean_surfaces": {"TiN(100)": {"cell": "1.16 nm², 104 atoms before the gas, 3×3 k-points and 510 eV", "whole_molecule": {"held_by": "1 bond between its N and the face's Ti", "shortest_distances_Å": {"its N to the face's Ti": 2.53}, "its_most_stretched_bond": "Si–N, by 3%", "bader_charge_of_the_bound_molecule_e": -0.07, "binding_energy_eV": {"r²SCAN+rVV10": -1.21, "rev-vdW-DF2": -0.98, "optB88-vdW": -1.16, "spread": "0.23 eV (19%)"}, "vibrations": "calculated", "desorption": {"log10_prefactor_per_second_at_250_C": 19.3, "log10_rate_constant_per_second": {"r²SCAN+rVV10": [6.1, 8.7, 10.4], "rev-vdW-DF2": [8.9, 10.9, 12.2], "optB88-vdW": [6.8, 9.2, 10.8], "spread": [2.8, 2.2, 1.8]}}}, "fastest_reaction_by_r²SCAN+rVV10_at_250_C": {"equation": "SiMe₃(NMe₂) → C₅H₁₄NSi* + H*, by C–H scission, on the face's metal atoms", "doubts": ["Some of these results are doubtful; see the notes after them."], "sort": "scission of one of its C–H bonds on the face's metal atoms", "lengths_at_its_top_Å": {"C–H, parting": 1.67}, "bader_charge_of_the_gas's_atoms_at_its_end_e": -1.1, "barrier_eV": {"r²SCAN+rVV10": 1.55, "rev-vdW-DF2": 1.55, "optB88-vdW": 1.56, "spread": "0.01 eV (1%)"}, "top_eV": {"r²SCAN+rVV10": 0.33, "rev-vdW-DF2": 0.57, "optB88-vdW": 0.41, "spread": "0.24 eV (73%)"}, "vibrations": "calculated", "log10_prefactor_per_second_at_250_C": 12.3, "notes_on_the_results": {"doubts": ["By r²SCAN+rVV10 at 250 °C its H could return within a second, so its rate holds only if that H is carried off."]}}, "log10_rate_of_the_fastest_reaction_per_site_per_second": {"r²SCAN+rVV10": [-4.5, -4.0], "rev-vdW-DF2": [-7.8, -6.7, -5.9], "optB88-vdW": [-5.9, -4.6]}, "other_reactions": [{"equation": "SiMe₃(NMe₂) → C₅H₁₄NSi* + H*, by C–H scission, with the H going to the face's N", "r²SCAN+rVV10": {"top_eV": -0.11}, "notes_on_the_results": {"doubts": ["At 250 °C its product mostly falls back."]}}, {"equation": "SiMe₃(NMe₂) → SiMe₃* + NMe₂*", "r²SCAN+rVV10": {"top_eV": 0.04}, "notes_on_the_results": {"doubts": ["At 250 °C its product mostly falls back."]}}]}, "TiO₂": {"cell": "1.46 nm², 117 atoms before the gas, 1×1 k-points and 540 eV", "whole_molecule": {"held_by": "1 bond between its N and the face's Ti", "shortest_distances_Å": {"its N to the face's Ti": 2.36}, "its_most_stretched_bond": "Si–N, by 5%", "bader_charge_of_the_bound_molecule_e": 0.12, "binding_energy_eV": {"r²SCAN+rVV10": -1.22, "rev-vdW-DF2": -0.99, "optB88-vdW": -1.27, "HSE06-D3(BJ)": -1.28, "ωB97M-V": -1.29, "spread": "0.30 eV (25%)"}, "vibrations": "calculated", "desorption": {"log10_prefactor_per_second_at_250_C": 19.1, "log10_rate_constant_per_second": {"r²SCAN+rVV10": [6.2, 8.7, 10.4], "rev-vdW-DF2": [8.9, 10.9, 12.2], "optB88-vdW": [5.7, 8.3, 10.0], "HSE06-D3(BJ)": [5.5, 8.2, 9.9], "ωB97M-V": [5.4, 8.1, 9.8], "spread": [3.5, 2.8, 2.4]}}}, "fastest_reaction_by_r²SCAN+rVV10_at_250_C": {"equation": "O–H* + SiMe₃(NMe₂) → O–SiMe₃* + HNMe₂", "sort": "exchange of its NMe₂ with the face's O–H", "lengths_at_its_top_Å": {"O–H, parting": 1.97, "H–N, forming": 1.02, "Si–O, forming": 2.14}, "barrier_eV": {"r²SCAN+rVV10": 0.41, "rev-vdW-DF2": 0.26, "optB88-vdW": 0.25, "HSE06-D3(BJ)": 0.36, "spread": "0.16 eV (39%)"}, "top_eV": {"r²SCAN+rVV10": -0.81, "rev-vdW-DF2": -0.74, "optB88-vdW": -1.01, "HSE06-D3(BJ)": -0.92, "spread": "0.27 eV (33%)"}, "reaction_energy_with_the_by_product_in_the_gas_eV": {"r²SCAN+rVV10": -1.23, "rev-vdW-DF2": -1.14, "optB88-vdW": -1.32, "HSE06-D3(BJ)": -1.38, "spread": "0.24 eV (20%)"}, "desorption_barrier_of_the_by_product_eV": {"r²SCAN+rVV10": 0.4, "rev-vdW-DF2": 0.32, "optB88-vdW": 0.45, "HSE06-D3(BJ)": 0.39, "spread": "0.13 eV (32%)"}, "vibrations": "calculated", "log10_prefactor_per_second_at_250_C": 12.7}, "log10_rate_of_the_fastest_reaction_per_site_per_second": {"r²SCAN+rVV10": [5.3, 4.8, 3.9], "rev-vdW-DF2": [5.1, 4.2, 3.3], "optB88-vdW": [5.4, 5.3, 5.1], "HSE06-D3(BJ)": [5.4, 5.2, 4.7], "spread": [0.3, 1.1, 1.8]}, "other_reactions": [{"equation": "SiMe₃(NMe₂) → SiC₅H₁₅N(H)*, with what it took from the face in brackets", "notes_on_the_results": {"doubts": ["No barrier was found.", "At 250 °C its product mostly falls back."]}}, {"equation": "SiMe₃(NMe₂) → SiMe₃* + NMe₂*", "doubts": ["Some of these results are doubtful; see the notes after them."], "r²SCAN+rVV10": {"top_eV": -0.31}, "notes_on_the_results": {"doubts": ["At 250 °C its product mostly falls back.", "Its reaction energy is that of a lower form of the product, to which no way was calculated."]}}]}}, "inhibitor_layers": {"TiN(100)": {"form": "a layer of SiC₅H₁₄N from SiMe₃(NMe₂), held by C–Ti and N–Ti bonds (SiMe₃(NMe₂) → SiC₅H₁₄N* + ½ H₂)", "doubts": ["Some of these results are doubtful; see the notes after them."], "molecules_in_the_cell": 4, "molecules_per_nm2": 2.2, "height_Å": 5.5, "bonds_to_the_face": {"C–Ti": {"for_each_molecule": 1.0, "mean_Å": 2.22}, "N–Ti": {"for_each_molecule": 1.0, "mean_Å": 2.41}}, "share_of_the_face_hidden_from_above": 0.92, "widest_opening_from_above_Å": 1.5, "widest_opening_with_one_missing_Å": 5.3, "energy_of_adding_the_first_eV": {"r²SCAN+rVV10": -0.99, "rev-vdW-DF2": -0.67, "optB88-vdW": -0.88, "spread": "0.32 eV (32%)"}, "notes_on_the_results": {"doubts": ["By r²SCAN+rVV10 this form wouldn't be taken up in 100 s at 100 Pa and then stay for a second, between 100 and 300 °C, so the layer may not form.", "The program warned of the cell with 1 molecule (density in vacuum).", "The program warned of the cell with 2 molecules (density in vacuum).", "The program warned of the cell with 3 molecules (density in vacuum).", "The program warned of the cell with 4 molecules (density in vacuum).", "The program warned of the cell with 5 molecules (density in vacuum).", "The program warned of the layer with a hole (density in vacuum)."]}}, "TiO₂": {"form": "a layer of SiC₃H₉ from SiMe₃(NMe₂), held by Si–O bonds, in place of some of the face's H (SiMe₃(NMe₂) + H* → SiC₃H₉* + C₂H₇N)", "molecules_in_the_cell": 5, "molecules_per_nm2": 3.4, "height_Å": 3.5, "bonds_to_the_face": {"Si–O": {"for_each_molecule": 1.0, "mean_Å": 1.67}}, "share_of_the_face_hidden_from_above": 0.91, "widest_opening_from_above_Å": 1.5, "widest_opening_with_one_missing_Å": 3.0, "face's_protons_left_in_the_cell": {"O–H": 1}, "energy_of_adding_the_first_eV": {"r²SCAN+rVV10": -1.23, "rev-vdW-DF2": -1.14, "optB88-vdW": -1.32, "HSE06-D3(BJ)": -1.38, "ωB97M-V": -1.24, "spread": "0.24 eV (20%)"}, "loss_by_H₂O": {"equation": "C₃H₉OSi* + H₂O → C₃H₁₀OSi + OH*", "top_eV": {"r²SCAN+rVV10": 0.25, "rev-vdW-DF2": 0.39, "optB88-vdW": 0.33, "HSE06-D3(BJ)": 0.47, "ωB97M-V": 0.42, "spread": "0.22 eV (88%)"}, "reaction_energy_with_the_by_product_in_the_gas_eV": {"r²SCAN+rVV10": 0.64, "rev-vdW-DF2": 0.63, "optB88-vdW": 0.82, "HSE06-D3(BJ)": 0.81, "ωB97M-V": 0.7, "spread": "0.19 eV (30%)"}, "vibrations": "calculated", "log10_rate_per_molecule_per_second": {"r²SCAN+rVV10": [-1.0, -0.5, -0.1], "rev-vdW-DF2": [-2.6, -1.7, -1.2], "optB88-vdW": [-2.0, -1.2, -0.7], "HSE06-D3(BJ)": [-3.6, -2.5, -1.8], "ωB97M-V": [-2.9, -2.0, -1.4], "spread": [2.6, 2.0, 1.7]}}}}, "precursor_on_a_full_layer": {"TiN(100)": "It wasn't calculated, since this layer isn't shown to stay at any of these temperatures, by any of the methods.", "TiO₂": {"cell": "1.46 nm², with 177 atoms in the slab and its layer, 1×1 k-points and a cutoff of 540 eV", "not_searched": ["The layer leaves no site for exchange of its Cl with the face's O–H.", "The clean face's reaction TiCl₄ → TiCl₃* + Cl* wasn't searched here."], "whole_molecule": {"held_by": "bonding of its Ti to the face's O, bonding of its Cl to the face's Ti and hydrogen bonding of its Cl to the face's H", "shortest_distances_Å": {"its Cl to the face's Ti": 2.54, "its Ti to the face's O": 1.99}, "height_of_its_Ti_above_the_undisturbed_layer's_highest_heavy_atom_Å": -3.3, "bader_charge_of_the_bound_molecule_e": -0.19, "binding_energy_eV": {"r²SCAN+rVV10": -1.14, "rev-vdW-DF2": -0.69, "optB88-vdW": -0.99, "HSE06-D3(BJ)": -1.31, "ωB97M-V": -1.3, "spread": "0.62 eV (54%)"}, "vibrations": "estimated", "desorption": {"log10_prefactor_per_second_at_250_C": 18.3, "log10_rate_constant_per_second": {"r²SCAN+rVV10": [5.3, 7.8, 9.5], "rev-vdW-DF2": [10.7, 12.2, "at once"], "optB88-vdW": [7.1, 9.3, 10.7], "HSE06-D3(BJ)": [3.4, 6.2, 8.2], "ωB97M-V": [3.4, 6.3, 8.2], "spread": [7.3, 6.0, null]}}}, "fastest_reaction_by_r²SCAN+rVV10_at_250_C": {"equation": "O–[C₃H₉Si]* + TiCl₄ → O–TiCl₃* + [C₃H₉Si]Cl, where the inhibitor's group is in square brackets", "sort": "an attack across the Si–O bond that anchors the inhibitor", "lengths_at_its_top_Å": {"Si–O, parting": 2.05, "Si–Cl, forming": 2.39, "Ti–O, forming": 1.89}, "barrier_eV": {"r²SCAN+rVV10": 1.46, "rev-vdW-DF2": 1.26, "optB88-vdW": 1.32, "HSE06-D3(BJ)": 1.4, "ωB97M-V": 1.52, "spread": "0.26 eV (18%)"}, "top_eV": {"r²SCAN+rVV10": 0.32, "rev-vdW-DF2": 0.57, "optB88-vdW": 0.33, "HSE06-D3(BJ)": 0.1, "ωB97M-V": 0.22, "spread": "0.47 eV (147%)"}, "reaction_energy_with_the_by_product_in_the_gas_eV": {"r²SCAN+rVV10": -0.49, "rev-vdW-DF2": -0.36, "optB88-vdW": -0.33, "HSE06-D3(BJ)": -0.66, "ωB97M-V": -0.55, "spread": "0.33 eV (67%)"}, "desorption_barrier_of_the_by_product_eV": {"r²SCAN+rVV10": 0.39, "rev-vdW-DF2": 0.4, "optB88-vdW": 0.59, "HSE06-D3(BJ)": 0.52, "ωB97M-V": 0.45, "spread": "0.20 eV (51%)"}, "vibrations": "calculated and estimated", "log10_prefactor_per_second_at_250_C": 13.1}, "log10_rate_of_the_fastest_reaction_per_site_per_second": {"r²SCAN+rVV10": [-6.0, -5.1, -4.4], "rev-vdW-DF2": [-8.9, -7.5, -6.4], "optB88-vdW": [-6.0, -5.1, -4.5], "HSE06-D3(BJ)": [-4.2, -2.9, -2.6], "ωB97M-V": [-5.6, -4.1, -3.6], "spread": [4.7, 4.6, 3.8]}}}, "precursor_on_a_layer_with_one_molecule_missing": {"TiN(100)": "It wasn't calculated, since this layer isn't shown to stay at any of these temperatures, by any of the methods.", "TiO₂": {"cell": "1.46 nm², with 165 atoms in the slab and its layer, 1×1 k-points and a cutoff of 540 eV", "doubts": ["Some of these results are doubtful; see the notes after them."], "not_searched": ["The clean face's reaction TiCl₄ → TiCl₃* + Cl* wasn't searched here."], "whole_molecule": {"held_by": "bonding of its Ti to the face's O and bonding of its Cl to the face's Ti", "shortest_distances_Å": {"its Cl to the face's Ti": 2.58, "its Ti to the face's O": 2.0}, "height_of_its_Ti_above_the_undisturbed_layer's_highest_heavy_atom_Å": -2.7, "bader_charge_of_the_bound_molecule_e": -0.16, "binding_energy_eV": {"r²SCAN+rVV10": -1.09, "rev-vdW-DF2": -0.68, "optB88-vdW": -0.93, "HSE06-D3(BJ)": -1.22, "ωB97M-V": -1.17, "spread": "0.54 eV (50%)"}, "vibrations": "estimated", "desorption": {"log10_prefactor_per_second_at_250_C": 18.1, "log10_rate_constant_per_second": {"r²SCAN+rVV10": [4.8, 7.4, 9.1], "rev-vdW-DF2": [9.8, 11.4, 12.4], "optB88-vdW": [6.8, 8.9, 10.4], "HSE06-D3(BJ)": [3.3, 6.1, 8.0], "ωB97M-V": [4.0, 6.7, 8.5], "spread": [6.5, 5.3, 4.4]}}}, "fastest_reaction_by_r²SCAN+rVV10_at_250_C": {"equation": "O–H* + TiCl₄ → O–TiCl₃* + HCl", "doubts": ["Some of these results are doubtful; see the notes after them."], "sort": "exchange of its Cl with the face's O–H", "lengths_at_its_top_Å": {"O–H, parting": 1.24, "H–Cl, forming": 1.51, "Ti–O, forming": 2.2}, "barrier_eV": {"r²SCAN+rVV10": 0.79, "rev-vdW-DF2": 0.66, "optB88-vdW": 0.68, "HSE06-D3(BJ)": 0.83, "ωB97M-V": 0.97, "spread": "0.31 eV (39%)"}, "top_eV": {"r²SCAN+rVV10": -0.3, "rev-vdW-DF2": -0.02, "optB88-vdW": -0.25, "HSE06-D3(BJ)": -0.4, "ωB97M-V": -0.19, "spread": "0.38 eV (127%)"}, "reaction_energy_with_the_by_product_in_the_gas_eV": {"r²SCAN+rVV10": -0.53, "rev-vdW-DF2": -0.31, "optB88-vdW": -0.48, "HSE06-D3(BJ)": -0.72, "ωB97M-V": -0.63, "spread": "0.41 eV (77%)"}, "desorption_barrier_of_the_by_product_eV": {"r²SCAN+rVV10": 0.31, "rev-vdW-DF2": 0.29, "optB88-vdW": 0.35, "HSE06-D3(BJ)": 0.35, "ωB97M-V": 0.29, "spread": "0.06 eV (19%)"}, "vibrations": "calculated and from the clean face and estimated", "log10_prefactor_per_second_at_250_C": 13.1, "notes_on_the_results": {"doubts": ["Other bonds changed too, or an inhibitor was pushed up, and the energies include that."]}}, "log10_rate_of_the_fastest_reaction_per_site_per_second": {"r²SCAN+rVV10": [3.1, 2.4, 1.8], "rev-vdW-DF2": [-0.2, -0.4, -0.4], "optB88-vdW": [2.6, 1.9, 1.4], "HSE06-D3(BJ)": [3.3, 3.2, 2.6], "ωB97M-V": [1.4, 1.3, 1.0], "spread": [3.5, 3.6, 3.0]}, "other_reactions": [{"equation": "O–[C₃H₉Si]* + TiCl₄ → O–TiCl₃* + [C₃H₉Si]Cl, where the inhibitor's group is in square brackets", "r²SCAN+rVV10": {"top_eV": 0.24, "reaction_energy_with_the_by_product_in_the_gas_eV": -0.1}}], "notes_on_the_results": {"doubts": ["The whole precursor also has a lower state between the inhibitors. In r²SCAN+rVV10 it lies at -1.30 eV from the gas, and a held structure on that way in at +0.08. The rates don't wait in it, and so may be too high where it's cool.", "Other bonds changed too, or an inhibitor was pushed up, and the energies include that."]}}}, "comparison": {"about": "These are calculated steps on ideal slabs, and no forecast of whether or where a film grows, even where the methods agree. A rule that we built on such steps called 22 of 50 published cases of selective deposition rightly (44%), where always saying “no selectivity” gets 25. What follows comes from the same states as the rates above. The precursor's uptake is how often an empty site gains it for at least a second. Where the bound molecule stays that long, every collision is assumed to count, less any that a calculated saddle before that state turns back. Otherwise it's the collisions times the chance of its likeliest reaction that leaves its central atom there. It has a range where a product can fall back or carry that atom off, or where the whole molecule, if it ignored its neighbours, would fill most sites but leaves within a second, as the further step that uses that state up takes a second or no time. Where r²SCAN+rVV10 has a by-product leave within that second, its calculated exit is the further step, and gives no range. By our own criterion the inhibitor stays where a lone molecule takes the layer's form within 100 s at 100 Pa, and then can't return to the gas within a second. A form that loses an H to a metal, or an acidic one to a bare metallic nitride's N or a metal's adsorbed O (whose hop to the metal is assumed), stays instead unless it's over 0.2 eV uphill in free energy, with that H adsorbed or gone as H₂ at 0.1 Pa, and always where we lack the H's energy. The layer is then taken to be complete, unless heat removes one of its molecules, or takes one over the top of a scission on a metal (other than a β hydrogen's), within a second, which may only thin it, and the precursor then has no rate. Nor has it where a form that wouldn't last crosses such a top, or loses one of two fragments other than H, sooner than it returns to the gas. Otherwise, where no form stays the surface is taken to be clean, though a few molecules may still break there, and where only another form does, whose layer wasn't calculated, the precursor has no rate. A layer is full by our own cut-off on what a further molecule gains, and a missing molecule's site is as it was before the inhibitor came. Further bonds, cross-links and reactions of a molecule's leftover ligands are left out, and only a few sorts of loss were searched. A form that has given off a by-product is assumed not to return, though on a hydroxylated oxide it might, by taking a neighbouring OH's proton.", "the_inhibitor's_fate": {"TiN(100)": {"r²SCAN+rVV10": ["reacts too slowly to stay", "reacts too slowly to stay", "reacts too slowly to stay"], "rev-vdW-DF2": ["reacts too slowly to stay", "reacts too slowly to stay", "reacts too slowly to stay"], "optB88-vdW": ["reacts too slowly to stay", "reacts too slowly to stay", "reacts too slowly to stay"]}, "TiO₂": {"note": "These leave out its decomposition, which has no calculated rate.", "r²SCAN+rVV10": ["stays", "stays", "stays"], "rev-vdW-DF2": ["stays", "stays", "stays"], "optB88-vdW": ["stays", "stays", "stays"], "HSE06-D3(BJ)": ["stays", "stays", "stays"]}}, "log10_of_the_precursor's_uptake_on_TiN(100)_over_that_on_TiO₂": {"without the inhibitor": {"r²SCAN+rVV10": [0.0, 0.0, 0.0], "rev-vdW-DF2": [0.0, 0.0, 0.0], "optB88-vdW": [0.0, 0.0, 0.0], "spread": [0.0, 0.0, 0.0]}}, "at_250_C": {"the inhibitor": "By r²SCAN+rVV10, on TiN(100) the inhibitor reacts too slowly to stay, and on TiO₂ it stays. On TiN(100) the inhibitor would react in about 10^4.5 s, so a longer dose or a slightly lower barrier would leave some of it. On TiO₂ H₂O removes a better-held molecule of the layer in about 10^0 s (C₃H₉OSi* + H₂O → C₃H₁₀OSi + OH*, +0.6 eV). What that leaves can differ from the calculated gap. On TiO₂ no rate is given for the layer's loss by heat. The film's own surface is like TiO₂, so in this model further doses of the inhibitor would fare on the film as they do there.", "without the inhibitor": "By r²SCAN+rVV10, on TiN(100) the precursor binds by 4.4 eV and stays, and is assumed to be taken up at every collision, which is an upper limit, as any barrier on its way in is left out. On TiO₂ the precursor is taken up by reacting (O–H* + TiCl₄ → O–TiCl₃* + HCl), at about 10^4 s⁻¹. On TiO₂ part of that reaction's way has no calculated top, so the rate may be too high. Its calculated uptake is within tenfold on the two by all 3 methods. It's over 1 s⁻¹ on both by all 3 methods."}}, "run_times": {"about": "Measured hours of all the calculations that this pair draws on, most of which other records share. A card is a GPU.", "programs": ["dft", "dft", "PET-MAD-S 1.6.0", "simple-dftd3 1.7"], "r²SCAN+rVV10": {"core_hours": 830.87}, "rev-vdW-DF2": {"core_hours": 64.77}, "optB88-vdW": {"core_hours": 78.63}, "HSE06-D3(BJ)": {"core_hours": 63.41, "card_hours": 0.18}, "ωB97M-V": {"core_hours": 418.57, "card_hours": 0.34}, "searches, and other runs": {"core_hours": 568.84, "card_hours": 0.24}}}